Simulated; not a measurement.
{"property": "XPS core-level shifts at a defect", "host": "zinc-blende GaSb", "formula": "GaSb", "space_group": "F-43m", "defect": "Ga on a site of Sb next to an interstitial H", "symbol": "Ga_Sb–H_i(-1)", "charge": -1, "series": ["Core-level shifts of the host's atoms around an interstitial guest next to Ga on a site of Sb in zinc-blende GaSb"], "method": "Every value is calculated by DFT, and not measured, in the plane-wave PAW program VASP 6.6.1. The cell has 216 sites, on a lattice from r²SCAN in our DFT code, with one mean-value k-point, a cutoff of 410 eV, a finer grid for the density than usual and the PAW files Ga_GW, H and Sb_d_GW. The Ga that gets a hole has Ga_d_GW instead, whose d shell is in the valence, both with the hole and without, but not in the relaxation or the table of atoms. The start is the lowest state of this charge in an earlier search of many sites, shapes and spins, in r²SCAN and HSE06. Its relaxation is in the meta-GGA r²SCAN, as a closed shell. That state's bonds, charges and core levels are used to choose at most three atoms, within 5.5 Å of the defect. On that structure, r²SCAN, the screened hybrid HSE06 and the GGA PBEsol give each one's binding energy as the difference of two total energies (ΔSCF), without and with a whole core hole. Its electron leaves the cell, the valence electrons relax, and the atoms and the other core electrons are held. The hole has no spin, and there is no spin–orbit coupling. Such an energy holds a constant of the PAW file, so only its shift is given, from a reference in the same supercell. Our own code aligns each cell with the perfect one by its far atoms' core levels, and takes out the potential of a charged defect's images, as Kumagai and Oba's point charges (Phys. Rev. B 89, 195205) in the crystal's calculated static permittivity. Bader charges are from critic2, with the smooth valence density summed in the whole density's basins, so they can differ from all-electron ones. The warm-ups start from neutral atoms' density, which in a charged cell draws a harmless warning from VASP's mixer (BRMIX).", "definitions": "A positive shift is to a higher binding energy. It's that between two peaks of one sample, with one Fermi level, in the limit of few defects. A defect that moves the Fermi level also moves all the peaks together, which isn't counted. A charged defect's own potential is counted, with no screening by free carriers or by a nearby defect of the other sign. The initial-state part is from the Kohn–Sham core level in the ground state, and the screening part is the rest, which is negative where the electrons screen the hole better than at the reference. The final state is the one that an SCF with a closed shell reached, and there are no satellites, widths or intensities. Few atoms lie beside a dilute defect, so a shift doesn't show that its peak could be seen. A small v is a vacancy.", "lab_check": "This method missed its lab check, whose mark was a mean miss of 25%. On 36 shifts of a host's atom with one or two known bonds changed, r²SCAN's mean miss was 0.63 eV, or 56% of the measured shifts' mean size (59% in HSE06 and 52% in PBEsol). Of the 34 that were measured at 0.3 eV or more, it gave 33 the right sign and 1 almost no shift, but it gave the smaller shift of Si–H in silicon the wrong sign. All are lines of O, C, Si, Ge or As, so no metal's line was checked, and none was measured at a lone defect in a bulk crystal. They are of the same bond at a surface, at an interface or in a film, where its strain, screening and charge differ. Our shift was too large in 13 of the 14 where our defect was charged (mostly O–H), and too small in 15 of the 22 where it was neutral. On 6 shifts between two forms of a guest, mostly in heavily doped or implanted samples, r²SCAN's mean miss was 2.55 eV (89%), with every sign right. Most of that miss is from two shifts in SiO₂ between forms of opposite charge, which it made about 2.5 times too large.", "known_error": "In our tests in r²SCAN, a cell about twice as large moved 35 shifts at 16 charged defects by a mean 0.02 eV (1.5% of their mean size) and at most 0.08, and 12 shifts at 6 neutral ones by a mean 0.04 eV (6%) and at most 0.15, at a deep defect in silicon. A cutoff of 600 eV with harder PAW files for the light elements moved 20 shifts by a mean 0.01 eV (0.7%). Like atoms' core levels in the perfect cells differ by up to 0.04 eV, and mostly by under 0.01, so a shift of under 0.1 eV means little. Searching 61 defects again, with three times the random moves, found a lower state at 7 of their 183 stable charges (4%).", "notes": ["H has no core level.", "With one k-point, atoms that should be alike beside a deep defect in silicon can differ in their places and shifts, and the most shifted of them is the one given. This host's narrow gap probably gives it the same error."], "lines": [{"line": "Ga 2p", "atom": "Ga2", "which": "part of the defect itself, on no site of Ga's own or sharing one", "neighbours_in_r²SCAN": "1 H at 1.71 Å and 3 Ga at 2.42 Å", "Bader_charge_in_r²SCAN_e": 0.2, "against": "the line of Ga in the perfect crystal", "shift_eV": {"r²SCAN": -1.02, "HSE06": -1.06, "PBEsol": -0.9}, "agreement_between_methods": "The three methods agree on the sign. They span 0.16 eV, or 16% of their mean size.", "parts_in_r²SCAN_eV": {"initial_state": -0.95, "screening": -0.07}, "alignment_and_images_included_in_r²SCAN_eV": -0.15, "reference_sites_in_r²SCAN": [{"neighbours": "4 Sb at 2.65 Å", "Bader_charge_e": 0.31}]}, {"line": "Sb 3d", "atom": "Sb12", "which": "of the Sb at and around the defect, the one with the largest initial-state shift, which is on or near a site of its own, 4.0 Å from the nearest part of the defect", "neighbours_in_r²SCAN": "4 Ga at 2.64 to 2.68 Å", "Bader_charge_in_r²SCAN_e": -0.33, "against": "the line of Sb in the perfect crystal", "shift_eV": {"r²SCAN": -0.29, "HSE06": -0.3, "PBEsol": -0.26}, "agreement_between_methods": "The three methods agree on the sign. They span 0.04 eV, or 14% of their mean size.", "parts_in_r²SCAN_eV": {"initial_state": -0.29, "screening": 0.0}, "alignment_and_images_included_in_r²SCAN_eV": -0.14, "reference_sites_in_r²SCAN": [{"neighbours": "4 Ga at 2.65 to 2.66 Å", "Bader_charge_e": -0.31}]}], "structure_in_r²SCAN": {"shape": "One H lies between the sites, with 2 Ga at 1.62 to 1.71 Å. One Ga lies 0.37 Å from a 4-fold site of Sb, with 1 H at 1.71 Å and 3 Ga at 2.42 Å. Those two atoms are 1.71 Å apart.", "largest_force_eV_per_Å": 0.02, "triplet_above_the_closed_shell_at_this_structure_and_k_point_eV": 0.84, "primitive_cell_Å": ["3.0663 -3.0663 0.0000", "-3.0662 0.0000 -3.0659", "3.0663 3.0663 0.0000"], "supercell_matrix": [[3, 6, 3], [3, 0, 3], [3, 0, -3]], "nearest_image_Å": 18.4}, "run_times": ["r²SCAN relaxation in VASP, with core levels and a triplet's single point (217 atoms): 8,192 s on 16 vCPUs (AMD EPYC).", "r²SCAN relaxation of the perfect cell in VASP, with core levels (216 atoms): 5,455 s on 16 vCPUs (Intel Xeon).", "r²SCAN single point in VASP, and its Bader charges in critic2, 2 runs (216 to 217 atoms): 2,451 to 4,642 s each on 16 vCPUs (AMD EPYC, Intel Xeon).", "r²SCAN single points without a core hole and with each, in VASP, from a semilocal warm-up, 4 runs (216 to 217 atoms): 3,869 to 6,501 s each on 16 vCPUs (AMD EPYC).", "HSE06 single point without a core hole, in VASP, from a semilocal warm-up, 4 runs (216 to 217 atoms): 12,891 to 18,487 s each on 16 vCPUs (AMD EPYC, Intel Xeon).", "HSE06 single point with a core hole, in VASP, from a semilocal warm-up, 4 runs (216 to 217 atoms): 15,067 to 19,507 s each on 16 vCPUs (AMD EPYC, Intel Xeon).", "PBEsol single points without a core hole and with each, in VASP, from a semilocal warm-up, 4 runs (216 to 217 atoms): 2,411 to 4,465 s each on 16 vCPUs (AMD EPYC, Intel Xeon).", "PBEsol single point without a core hole, in VASP, from a semilocal warm-up (216 atoms): 2,911 s on 16 vCPUs (AMD EPYC)."]}